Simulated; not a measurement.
{"formula": "C7H5NO5", "space_group": "P-1", "property": "band gap", "method": {"name": "HSE06, without phonons or spin–orbit coupling, but for the values that name the coupling", "program": "dft", "known_error": ""}, "notes": ["HSE06's band edges were sought on its k-mesh, at points where the ground state's bands lie at or near their edges, and where its own levels pointed to a narrower gap. So a place that symmetry doesn't fix is usually taken from those bands, and is only rough.", "Coordinates of k are in the reciprocal axes of the conventional cell."], "structure": {"cell": {"a": 5.031, "b": 8.6, "c": 9.19, "alpha": 61.97, "beta": 74.94, "gamma": 83.73}, "sites": [["C", "2i", 0.0637, 0.2053, 0.1983], ["C", "2i", 0.0731, 0.7085, 0.5802], ["C", "2i", 0.0989, 0.1971, 0.3471], ["C", "2i", 0.1497, 0.6911, 0.8753], ["C", "2i", 0.2478, 0.1097, 0.1171], ["C", "2i", 0.2822, 0.6044, 0.6527], ["C", "2i", 0.3209, 0.5966, 0.7985], ["H", "2i", 0.0518, 0.7424, 0.0612], ["H", "2i", 0.2606, 0.1184, 0.4047], ["H", "2i", 0.4113, 0.5286, 0.5963], ["H", "2i", 0.4808, 0.5153, 0.857], ["H", "2i", 0.4486, 0.0475, 0.8647], ["O", "2i", 0.1575, 0.194, 0.6321], ["O", "2i", 0.1949, 0.6396, 0.358], ["O", "2i", 0.1958, 0.6772, 0.0168], ["O", "2i", 0.2343, 0.1271, 0.977], ["O", "2i", 0.4238, 0.0077, 0.2018], ["N", "2i", 0.0339, 0.7181, 0.4261]], "relaxed_in": "r²SCAN+rVV10", "starting_structure": "a measured one from the Crystallography Open Database"}, "values": {"band_gap_eV": 3.47, "gap_type": "indirect, but nearly direct", "valence_top_at": "zone-boundary point k = (0.5, −0.5, 0)", "conduction_bottom_at": "near k = (−0.42, 0.51, 0.18)", "least_direct_gap_eV": 3.49, "least_direct_gap_at": "zone-boundary point k = (0.5, −0.5, 0)", "band_gap_with_spin_orbit_eV": 3.47}, "ground_state": {"method": "r²SCAN+rVV10", "program": "dft", "energy_above_hull_meV_per_atom": 349, "band_gap_eV": 2.66, "magnetic_order": "none"}, "notes_on_the_results": {"notes": ["At their nearest, the two edges' k-points lie 0.15 Å⁻¹ apart.", "Spin–orbit coupling doesn't change the gap in r²SCAN on this structure, and so is taken not to change HSE06's."]}, "run_times": {"this_property": ["HSE06 single point with band energies (36 atoms, 45 k-points, bands at 8 k-points): 20 s on 32 vCPUs (AMD EPYC).", "r²SCAN single point, 2 runs (36 atoms): 7 s (45 k-points) and 13 s (112 k-points) on 16 vCPUs (AMD EPYC).", "r²SCAN single point with band energies, 3 runs (36 atoms, 45 k-points): from 10 s (bands at 53 k-points) to 14 s (bands at 151 k-points) on 16 vCPUs (AMD EPYC), summing to 36 s.", "r²SCAN+SOC single point with band energies (36 atoms, 45 k-points, with a search for the band edges over many further k-points): 14 s on 16 vCPUs (AMD EPYC).", "Together these used 29 vCPU-minutes.", "Of these, the runs added for a study of the band edges with spin–orbit coupling (methods run: r²SCAN, r²SCAN+SOC) used 19 vCPU-minutes.", "A calculation may also rest on runs that weren't added for it."]}}